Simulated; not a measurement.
{"formula": "TiTaMnCo", "space_group": "P4mm", "property": "plasma frequency and Fermi velocity", "method": {"name": "r²SCAN", "program": "The DFT code and BoltzTraP2 26.3.1", "known_error": "In our tests on 28 metals, its plasma frequencies missed the measured ones by 13% in the median and were mostly too high, most of all in the magnets Fe and FeSn, at 1.7 and 2.6 times the measured."}, "notes": ["BoltzTraP2 interpolated the bands from 816 irreducible k-points. The sums over the Fermi surface are at 300 K, without spin–orbit coupling. The plasma frequency is Drude's, unscreened. All electrons are taken to have one mean free path λ, which isn't calculated. Correlations that make electrons heavier are left out.", "These are the figures of the magnetic order that is given, and can change much with that order.", "The remaining notes are on the crystal's structure and ground state.", "r²SCAN puts the magnetic metals Cr, Fe and Co too low in energy beside many of their compounds, so one that has been made can seem unstable, most of all where that element is among its competing phases.", "r²SCAN can give a metal moments that are too large, or that the real one lacks, and can choose the wrong order."], "values": {"plasma_frequency_eV": 4.06, "rms_fermi_velocity_1e5_m_per_s": 3.78, "resistivity_times_mean_free_path_1e-16_ohm_m2": 12.2, "lowest_plasma_frequency_eV": 3.92, "highest_plasma_frequency_eV": 4.33, "resistivity_times_mean_free_path_along_best_axis_1e-16_ohm_m2": 10.6, "resistivity_times_mean_free_path_along_worst_axis_1e-16_ohm_m2": 13.1, "spin_polarisation_of_current_percent": 32}, "structure": {"cell": {"a": 3.027, "c": 5.986}, "sites": [["Ti", "1a", 0, 0, 0], ["Ta", "1a", 0, 0, 0.4903], ["Mn", "1b", 0.5, 0.5, 0.2445], ["Co", "1b", 0.5, 0.5, 0.7495]], "relaxed_in": "r²SCAN", "starting_structure": "a calculated one from the Alexandria database"}, "ground_state": {"method": "r²SCAN", "program": "dft", "energy_above_hull_meV_per_atom": 45, "magnetic_order": "ferromagnetic"}, "notes_on_the_results": {"notes": ["The plasma frequency is 3.92 eV in the ab plane and 4.33 along c, with a root mean square of 4.06.", "The resistivity times λ is 13.1 × 10⁻¹⁶ Ω m² in the ab plane and 10.6 along c, with a harmonic mean of 12.2.", "The mean plasma frequency is 3.30 eV for the majority spin and 2.37 eV for the minority spin, which add in squares. In these sums the two spins have 0.49 and 0.12 states per eV and atom, with root-mean-square velocities of 3.43 and 4.95 × 10⁵ m/s. With one relaxation time, the current's spin polarisation is 32%, in favour of the majority spin."]}, "run_times": {"this_property": ["r²SCAN single point with band energies, 5 runs (4 atoms, 3,872 k-points, spin-polarised): from 14 s (bands at 135 k-points) to 21 s (bands at 816 k-points) on 16 vCPUs (AMD EPYC), summing to 93 s.", "BoltzTraP2, band interpolation and Boltzmann transport, 3 runs (4 atoms, 7 bands): from 7 s (324 irreducible k-points) to 10 s (816 irreducible k-points) on 4 vCPUs (AMD EPYC), summing to 25 s.", "Together these used 26 vCPU-minutes."]}}